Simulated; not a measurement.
{"formula": "Sr4Bi2O", "space_group": "I4/mmm", "property": "Raman spectrum", "method": {"name": "harmonic modes at Γ, from force constants by displacements in r²SCAN+rVV10, and Born charges and Raman tensors by perturbation theory in r²SCAN, with Placzek's formula for a powder's areas at 532 nm and 300 K, off resonance", "program": "The DFT code, with our own scripts for the modes, their symmetries and their areas", "known_error": "In our tests on 40 insulators, half of 110 measured Raman lines were met within 1.4%, and nine in ten within 7%; none of those crystals had an imaginary mode at Γ."}, "notes": ["Strongest means of largest area. Widths aren't calculated, and a narrow line may stand taller.", "Wavevectors q are in the reciprocal axes of the conventional cell.", "The vibrations are calculated without spin–orbit coupling, which can shift them with such heavy atoms.", "The remaining notes are on the crystal's structure and ground state.", "Without spin–orbit coupling, the gap in r²SCAN+rVV10 of a compound of Pb, Bi or Po can be far wider than the real one, as it is in PbTe and Bi₂Te₃.", "With spin–orbit coupling a gap in r²SCAN+rVV10 is usually too narrow, so it needn't be nearer the real one than the gap without."], "caution": "Some of these results are doubtful; see the notes after them.", "values": {"lines_allowed_by_symmetry": 4, "strongest_line_cm-1": null, "strongest_line_percent_of_area": null, "strongest_line_efficiency_1e-9_per_cm_per_sr": null, "total_efficiency_1e-9_per_cm_per_sr": null, "lines": [{"frequency_cm-1": 56, "symmetry": "Eg", "area_percent_of_strongest": null, "kinetic_energy_and_motion": "Bi 83%, Sr 17%"}, {"frequency_cm-1": 86, "symmetry": "A1g", "area_percent_of_strongest": null, "kinetic_energy_and_motion": "Bi 92%"}, {"frequency_cm-1": 97, "symmetry": "Eg", "area_percent_of_strongest": null, "kinetic_energy_and_motion": "Sr 83%, Bi 17%"}, {"frequency_cm-1": 110, "symmetry": "A1g", "area_percent_of_strongest": null, "kinetic_energy_and_motion": "Sr 92%"}], "optical_modes_by_where_symmetry_allows_them": {"Raman": "2A1g + 2Eg", "infrared": "3A2u + 4Eu", "neither Raman nor infrared": "B2u"}, "mean_electronic_permittivity": 8.12}, "structure": {"cell": {"a": 5, "c": 17.445}, "sites": [["Sr", "4c", 0, 0.5, 0], ["Sr", "4e", 0, 0, 0.1668], ["Bi", "4e", 0, 0, 0.361], ["O", "2a", 0, 0, 0]], "relaxed_in": "r²SCAN+rVV10", "starting_structure": "a calculated one from the Open Quantum Materials Database"}, "ground_state": {"method": "r²SCAN+rVV10", "program": "dft", "energy_above_hull_meV_per_atom": 0, "magnetic_order": "none"}, "notes_on_the_results": {"notes": ["By the unsettled areas, the line of largest area, at 110 cm⁻¹ and of symmetry A1g, has an efficiency of 703 × 10⁻⁹ per cm and steradian, and 40% of the area of all the lines. Together, they have 1741 × 10⁻⁹ per cm and steradian.", "The line at 97 cm⁻¹ is 79% as strong as the strongest, so the calculation's error could make them change places.", "No strongest line or area counts as a value, since the structure is unstable as calculated.", "In the vibration at 110 cm⁻¹, with the largest move of an atom taken as 0.1 Å, the first-order changes of length include 0.00 to +0.10 Å for Sr–O (2.50 to 2.91 Å long, and changing most at 2.91) and −0.12 to +0.01 Å for Sr–Bi (3.39 to 3.57 Å long, and changing most at 3.39).", "For the three strongest lines by the unsettled areas, the sites with at least 15% of the kinetic energy are: Sr2 (92%) in the A1g line at 110 cm⁻¹; Sr2 (83%) and Bi (17%) in the Eg line at 97 cm⁻¹; Bi (92%) in the A1g line at 86 cm⁻¹. An element's sites are numbered in the structure's order.", "With a least direct gap of only 1.38 eV in r²SCAN+rVV10, the Raman strengths are rough, and in our test a gap of 1.2 eV gave ZnO the wrong strongest line. They grow fast as a gap narrows, so any error in the gap shows in them, and a laser of 2.33 eV that is near the real gap, or above it, gives other strengths, by resonance.", "An imaginary frequency means that in r²SCAN+rVV10 the crystal would distort along that vibration. Moving the atoms along the vibration at 33i cm⁻¹ would lower the space group to I4mm.", "An imaginary mode, A2u at 33i cm⁻¹, isn't Raman-active, and so isn't among the lines.", "Its harmonic spectrum, by frozen waves, has a mode of 42i cm⁻¹ at q = (1/2, 0, 1/2), so the crystal may distort at 0 K, and all of this is for the undistorted structure."]}, "run_times": {"this_property": ["r²SCAN+rVV10 finite-difference Γ-point phonons with their ground state, 2 runs (7 atoms): 30 s (100 k-points) and 68 s (392 k-points) on 16 vCPUs (AMD EPYC).", "r²SCAN DFPT permittivity and Born charges with their ground state (7 atoms, 100 k-points, further k-points of its own for the field's response): 26 s on 16 vCPUs (AMD EPYC).", "r²SCAN DFPT Raman tensors and χ⁽²⁾ with their ground state (7 atoms, 5×5×5 k-mesh, 14×14×14 k-mesh for the density and further k-points of its own for the field's response): 4.4 min on 16 vCPUs (AMD EPYC).", "Together these used 1.7 vCPU-hours."]}}